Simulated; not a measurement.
{"formula": "MgZn3", "space_group": "Pmmn", "property": "plasma frequency and Fermi velocity", "method": {"name": "r²SCAN", "program": "The DFT code and BoltzTraP2 26.3.1", "known_error": "In our tests on 28 metals, its plasma frequencies missed the measured ones by 13% in the median and were mostly too high, most of all in the magnets Fe and FeSn, at 1.7 and 2.6 times the measured."}, "notes": ["BoltzTraP2 interpolated the bands from 4800 irreducible k-points. The sums over the Fermi surface are at 300 K, without spin–orbit coupling. The plasma frequency is Drude's, unscreened. All electrons are taken to have one mean free path λ, which isn't calculated. Correlations that make electrons heavier are left out."], "caution": "The crystal's structure or ground state is in some doubt; see the notes after the results.", "values": {"plasma_frequency_eV": 7.42, "rms_fermi_velocity_1e5_m_per_s": 11.9, "resistivity_times_mean_free_path_1e-16_ohm_m2": 11.1, "lowest_plasma_frequency_eV": 6.86, "highest_plasma_frequency_eV": 7.72, "resistivity_times_mean_free_path_along_best_axis_1e-16_ohm_m2": 10.2, "resistivity_times_mean_free_path_along_worst_axis_1e-16_ohm_m2": 13.0}, "structure": {"origin_choice": 2, "cell": {"a": 4.217, "b": 5.405, "c": 5.655}, "sites": [["Mg", "2a", 0.25, 0.25, 0.0974], ["Zn", "2b", 0.25, 0.75, 0.2493], ["Zn", "4e", 0.25, 0.5048, 0.6485]], "relaxed_in": "r²SCAN", "starting_structure": "a calculated one from the Alexandria database"}, "ground_state": {"method": "r²SCAN", "program": "dft", "energy_above_hull_meV_per_atom": 54, "magnetic_order": "none"}, "notes_on_the_results": {"notes": ["The plasma frequency is 7.72 eV along c, 7.64 along a and 6.86 along b, with a root mean square of 7.42. On their own k-mesh, these sums have 0.24 states per eV and atom at the Fermi level.", "The resistivity times λ is 10.2 × 10⁻¹⁶ Ω m² along a, 10.4 along c and 13.0 along b, with a harmonic mean of 11.1.", "The remaining notes are on the crystal's structure and ground state.", "Another structure of this formula, one from Alexandria in space group R-3m, lies 31 meV per atom below the crystal."]}, "run_times": {"this_property": ["r²SCAN single point with band energies (8 atoms, 350 k-points, bands at 112 k-points): 20 s on 4 vCPUs (Intel Xeon).", "r²SCAN single point with band energies, 13 runs (8 atoms, 350 k-points): from 8 s (bands at 270 k-points) to 26 s (bands at 882 k-points) on 16 vCPUs (Intel Xeon), summing to 3.5 min.", "BoltzTraP2, band interpolation and Boltzmann transport, 4 runs (8 atoms, 6 bands): from 12 s (270 irreducible k-points) to 24 s (1,764 irreducible k-points) on 4 vCPUs (AMD EPYC), summing to 65 s.", "BoltzTraP2, band interpolation and Boltzmann transport (8 atoms, 6 bands, 4,800 irreducible k-points): 90 s on 32 vCPUs (AMD EPYC).", "Together these used 1.8 vCPU-hours."]}}